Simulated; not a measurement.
{"formula": "GaF3", "space_group": "R-3c", "property": "relaxed structure and ground state", "method": {"name": "r²SCAN", "program": "ABINIT 10.8.3", "in_general": "The crystal is relaxed with density functional theory in ABINIT, a plane-wave PAW code, using r²SCAN, a meta-GGA functional, with spin. DFT starts from a learned potential's guess (PET-MAD or PET-OMat) where that lies near the starting structure, and from the starting structure too where the guess goes far. A few collinear magnetic orders are tried wherever a moment survives, and the relaxation keeps the starting symmetry unless such an order lowers it. All this is at 0 K, for perfectly ordered crystals, without zero-point energy, spin–orbit coupling, a Hubbard U or long-range dispersion forces. ABINIT's PAW files are the JTH set, which was made with PBE.", "caveats": ["With this program's PAW files, the formation energies of some oxides, nitrides and fluorides lay 0.04 to 0.07 eV per atom from another program's in tests."]}, "structure": {"cell": {"a": 4.949, "c": 13.127}, "sites": [["Ga", "6b", 0, 0, 0], ["F", "18e", 0.3812, 0, 0.25]], "relaxed_in": "r²SCAN", "starting_structure": "a measured one from the Crystallography Open Database", "before_relaxation": {"space_group": "R-3c", "cell": {"a": 5.012, "c": 12.99}, "sites": [["Ga", "6b", 0, 0, 0], ["F", "18e", 0.3924, 0, 0.25]]}}, "values": {"volume_Å3_per_atom": 11.6, "density_g_per_cm3": 4.53, "formation_energy_eV_per_atom": -2.882, "band_gap_eV": 6.14, "least_direct_gap_eV": 6.15, "magnetic_order": "none"}, "measured": ["Measured at an unlisted temperature: a = 5.012 Å and c = 12.990 Å (Zeitschrift für Kristallographie - New Crystal Structures 216, 18, 2001; COD 8100893). The relaxed volume is 1.5% smaller. In the measured cell, the relaxed fractional coordinates put every atom within 0.06 Å of its measured place."], "notes_on_the_results": {"notes": ["Relaxed GaF₃: space group R-3c, 8 atoms in the primitive cell, 11.60 Å³ per atom, 4.53 g/cm³", "Neighbours: Ga has 6 F at 1.89 Å [GaF₆ octahedron]. F has 2 Ga at 1.89 Å (144° apart). The shortest Ga–Ga distance is 3.60 Å.", "Formation energy: −2.882 eV per atom, from α-Ga (space group Cmce) and F₂ molecules.", "Magnetism: no moments survive from a start with parallel spins.", "Band gap (r²SCAN): 6.14 eV, indirect, from a point near k = (0.11, 0.11, 0) to Γ. At their nearest, the two edges' k-points lie 0.28 Å⁻¹ apart. The least direct gap is 6.15 eV, at Γ. Here k is in the reciprocal axes of the conventional cell."]}, "run_times": {"this_calculation": ["ABINIT, r²SCAN single point, 2 runs (8 atoms): 71 s (6×6×6 k-mesh) and 73 s (4×4×4 k-mesh, spin-polarised, light settings) on 16 vCPUs (AMD EPYC).", "The learned potential PET-OMat, finite-difference Hessian to precondition DFT's relaxation (8 atoms): 11 s on 4 vCPUs (AMD EPYC).", "ABINIT, r²SCAN relaxation (8 atoms, 4×4×4 k-mesh, 3 steps): 2.6 min on 16 vCPUs (AMD EPYC).", "ABINIT, r²SCAN single point with band energies (8 atoms, 100 k-points, bands at 113 k-points): 1.8 min on 16 vCPUs (AMD EPYC).", "Together these used 1.8 vCPU-hours."]}}